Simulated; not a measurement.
{"formula": "SrVO2(SeO3)F", "space_group": "Pbca", "property": "point defect", "of": {"defect": "O vacancy", "site": ["O", "8c", 0.1284, 0.6122, 0.391]}, "method": {"name": "r²SCAN supercell at one k-point, searched from several starting structures in PBEsol, corrected for its size, and set against HSE06's band edges", "program": "VASP 6.6.1, with our DFT code for the band edges and the permittivity, and pydefect 0.10.1 for the correction", "known_error": "Seven anion vacancies' levels were 0.6 eV from measured ones on average; formation energies were 0.5 eV off for Schottky and Frenkel pairs, nearly all in halides, and a like calculation of neutral oxygen vacancies was 0.8 eV off."}, "notes": ["Charges from +2 to 0 were calculated, in a supercell of 144 atoms whose images lie 12.7 Å apart. There, at one mean-value k-point, away from Γ, VASP relaxed seven defect structures with PBEsol, and then, with r²SCAN, the best at each charge that the defect held. A relaxation stops, often at its first step in the second functional, once it is predicted to gain under 4 meV more in the first or 8 meV in the second, and that gain is counted. One that runs out of steps may have up to 50 meV left. The size correction (after Kumagai and Oba) uses a static permittivity of 7.0 to 12.9 by axis. Of three sites it is on the one that is lowest at a charge of +2, by 0.93 and 1.01 eV in PBEsol. Its other charges were started only there, and on another site its levels may differ. Of the five sites that O has, only three were calculated.", "In such a compound of V, HSE06's gap may be too wide as well as too narrow, and the levels' depths err with it. The edges' error also passes into the formation energies of charged states, and of those with a shallow or localised carrier.", "The remaining notes are on the crystal's structure and ground state.", "In our tests on thirteen oxides of pentavalent V, the gap in r²SCAN was from 13% narrower than the measured one to 30% wider, and more often wider."], "caution": "Some of these results are doubtful; see the notes after them.", "values": {"host_band_gap_eV": 4.49, "stable_charges": [2, 1, 0], "further_charges_may_be_stable": true, "transition_levels": [{"charges": "+2/+1", "above_valence_band_eV": 2.11, "below_conduction_band_eV": 2.38}, {"charges": "+1/0", "above_valence_band_eV": 2.44, "below_conduction_band_eV": 2.05}], "formation_energy_with_fermi_level_at_valence_band_top_eV": {"+2": -3.18, "+1": -1.07, "0": 1.36}, "formation_energy_with_fermi_level_in_mid_gap_eV": 1.17, "growth_for_these_energies": {"favours_the_defect": "most", "chemical_potentials_from_elements_at_0_K_eV": {"O": -1.25}, "in_equilibrium_with": ["elemental Se", "solid SrF₂ from the Materials Project", "solid SrV₂O₆ from the Materials Project"]}, "opposite_growth": {"chemical_potentials_from_elements_at_0_K_eV": {"O": -1.1}, "in_equilibrium_with": ["O₂ gas at 1000 K and 1 bar"], "adds_to_formation_energy_eV": 0.15}, "unpaired_electrons": {"+2": 0, "+1": 1, "0": 0}}, "structure": {"cell": {"a": 8.033, "b": 12.888, "c": 9.806}, "sites": [["Sr", "8c", 0.136, 0.1792, 0.2341], ["V", "8c", 0.0862, 0.5962, 0.9511], ["Se", "8c", 0.1707, 0.5915, 0.5542], ["O", "8c", 0.0484, 0.0158, 0.373], ["O", "8c", 0.1284, 0.6122, 0.391], ["O", "8c", 0.1363, 0.1545, 0.5692], ["O", "8c", 0.1859, 0.6684, 0.8428], ["O", "8c", 0.2288, 0.0387, 0.0575], ["F", "8c", 0.0982, 0.7011, 0.1061]], "relaxed_in": "r²SCAN", "starting_structure": "a measured one from the Crystallography Open Database"}, "ground_state": {"method": "r²SCAN", "program": "our DFT code", "energy_above_hull_meV_per_atom": 0, "magnetic_order": "none"}, "notes_on_the_results": {"notes": ["Aligned by the mean electrostatic potential, HSE06's valence-band top lies 0.66 eV below r²SCAN's, and its conduction-band bottom 0.56 eV above r²SCAN's, whose gap is 3.27 eV with the supercell's settings. Unless it is said below, a deep level stays put while those edges move, so its depth changes by that edge's shift.", "At a charge of +2, its nearest Se (at first 1.66 Å away) moves about 0.65 Å outwards. At a charge of +1, with one unpaired electron and 50% of the atoms' spin on one Se, its nearest Se (at first 1.66 Å away) moves about 0.25 Å outwards. At a charge of 0, its nearest Se (at first 1.66 Å away) moves about 0.1 Å inwards.", "At a charge of +2 the defect can capture an electron from the conduction-band bottom, which frees 2.38 eV. Its luminescence isn't settled, since with the atoms held the charge of +1 didn't stay on the defect, so these numbers are only for information. The atoms then move, by 6.4 amu^½ Å in mass-weighted distance, and give 0.86 eV to phonons, so the emission peaks at 1.52 eV. Of that relaxation, 0.20 eV is the correction for the cell's size, mostly for the ions' polarisation beyond it. The motion and its forces are only those within the cell. By the forces that set off that motion, the phonons' mean energy is 72 meV, and so the Huang–Rhys factor is 12. That makes the band 0.59 eV wide at half its height in the cold, and 0.62 eV at 300 K. The two states' parabolas cross 0.67 eV up, which is the classical barrier to capture without light. Any error in HSE06's gap passes into these energies.", "No run was made at a negative charge, since the search stops where PBEsol shows no level of the defect's own for more electrons, so such a state isn't ruled out.", "F₂ and O₂ are taken as no richer than at 1000 K and 1 bar, and all else is at 0 K. With the Fermi level less than 1.59 eV above the valence-band top its energy is below zero, so it would form until it had pushed the Fermi level back."]}, "run_times": {"this_property": ["Our DFT code, r²SCAN single point (72 atoms, 12 k-points): 19 s on 16 vCPUs (AMD EPYC).", "Our DFT code, HSE06 single point with band energies (72 atoms, 4 k-points, bands at 1 k-point): 4.0 min on 32 vCPUs (AMD EPYC).", "Our DFT code, r²SCAN single point with band energies (72 atoms, 24 k-points, bands at 4 k-points): 27 s on 16 vCPUs (AMD EPYC).", "Our DFT code, r²SCAN DFPT Γ-point phonons, permittivity and Born charges with their ground state (72 atoms, 12 k-points, further k-points of its own for the field's response): 7.2 min on 16 vCPUs (AMD EPYC).", "pydefect, finite-size charge corrections, 10 runs: 2 to 4 s each on 4 vCPUs (AMD EPYC), summing to 28 s.", "Its runs, timed or not, include those on the perfect crystal, and any on an element, but not those behind its hull of competing phases."]}}